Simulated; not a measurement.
{"formula": "La3RhCu", "space_group": "P2_1/c", "property": "Bader charges", "method": {"name": "r²SCAN, with Bader's analysis of the density", "program": "our DFT code", "known_error": "In our tests on over 100 crystals, our DFT code's and VASP's mean charges of an element differed by 0.01 e in the median, and by about 0.3 e at most, in perchlorates, where our DFT code's match a calculation with all the electrons."}, "notes": ["Sites are numbered by element in the order of the structure's list, and are given only where an element's atoms differ by 0.05 e or more.", "A Bader charge is not an oxidation state: in a salt it's usually smaller, and in an alloy it also counts how the atoms share the space.", "Our own script averages the atoms' charges, and gives any maximum of the density on a bond between two like atoms of a non-metal or metalloid to those atoms.", "Electrons between the atoms, as in an electride, count as an atom's unless the density has a maximum there."], "structure": {"cell": {"a": 9.079, "b": 7.444, "c": 8.599, "beta": 105.81}, "sites": [["La", "4e", 0.0461, 0.0105, 0.2271], ["La", "4e", 0.2919, 0.6515, 0.1139], ["La", "4e", 0.3438, 0.1741, 1.0023], ["Rh", "4e", 0.0623, 0.1935, 0.5205], ["Cu", "4e", 0.4179, 0.5378, 0.8441]], "relaxed_in": "r²SCAN", "starting_structure": "a calculated one from the Alexandria database"}, "values": {"mean_charges_e": {"La": 1.04, "Rh": -1.71, "Cu": -1.4}, "charges_of_unlike_sites_e": {"La1": 1.09, "La2": 1.03, "La3": 1.0}, "mean_basin_volumes_Å3": {"La": 27.6, "Rh": 29.2, "Cu": 27.9}}, "ground_state": {"method": "r²SCAN", "program": "our DFT code", "energy_above_hull_meV_per_atom": 34, "magnetic_order": "none"}, "run_times": {"this_property": ["Our DFT code, r²SCAN single point with Bader charges (20 atoms, 168 k-points): 47 s on 16 vCPUs (Intel Xeon)."]}}